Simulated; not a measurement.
{"formula": "Cu2CdGeSe4", "space_group": "I-42m", "property": "piezoelectric response", "method": {"name": "r²SCAN, from the Berry phases and stresses of strained cells, the Born charges and the vibrations at Γ, at 0 K", "program": "dft", "known_error": "In our tests of r²SCAN on three crystals like wurtzite, d₃₃ was 2 to 20% from the measured one, and a soft crystal's coefficients, or those whose electrons' and atoms' parts largely cancel, can be much further off."}, "notes": ["The coefficients are the independent ones of one domain, in Voigt's notation, with x along a and y in the plane of a and b. e is for a held strain, and d for a free crystal.", "The remaining notes are on the crystal's structure and ground state.", "r²SCAN puts Cu's and Ag's filled d levels too high, so such a compound's gap is typically 0.6 to 1.1 eV too narrow, and can close."], "caution": "Some of these results are doubtful; see the notes after them.", "structure": {"cell": {"a": 5.774, "c": 11.083}, "sites": [["Cu", "4d", 0, 0.5, 0.25], ["Cd", "2a", 0, 0, 0], ["Ge", "2b", 0, 0, 0.5], ["Se", "8i", 0.2306, 0.2306, 0.3647]], "relaxed_in": "r²SCAN", "starting_structure": "a calculated one from the Materials Project"}, "values": {"largest_longitudinal_e_C_per_m2": null, "largest_longitudinal_d_pC_per_N": null, "largest_shear_d_pC_per_N": null, "size_of_hydrostatic_d_pC_per_N": null, "largest_longitudinal_g_mV_m_per_N": null, "largest_thickness_coupling_k2_percent": null, "largest_shear_thickness_coupling_k2_percent": null, "largest_clamped_film_e31f_C_per_m2": null, "largest_harvesting_figure_GPa": null, "e_C_per_m2": null, "d_pC_per_N": null}, "ground_state": {"method": "r²SCAN", "program": "dft", "energy_above_hull_meV_per_atom": 3, "magnetic_order": "none"}, "notes_on_the_results": {"notes": ["The numbers that follow are only as calculated, and are too unsure to count as results. In r²SCAN the least direct gap is only 0.16 eV, which is too small for us to rely on the response to a field. The response to a field didn't converge with the k-points. The DFT code puts the error of ε∞ at 16.", "Piezoelectric stress coefficients, with x along a and y in the plane of a and b: e₁₄ = −0.09 and e₃₆ = −0.03 C/m². Strain coefficients, for a free crystal, as calculated but too unsure to count: d₁₄ = −2.5 and d₃₆ = −0.9 pC/N.", "Elastic constants, with the atoms free and no field: C₁₁ = 86.8, C₁₂ = 56.1, C₁₃ = 53.6, C₃₃ = 79.8, C₄₄ = 34.4 and C₆₆ = 36.1 GPa.", "The longitudinal e is largest in size along (x, y, z) = (0.58, 0.58, 0.58), at −0.08 C/m². Of that, +0.77 comes from the electrons with the atoms held, and −0.85 from the atoms' shifts.", "A plate's most nearly longitudinal thickness vibration has a coupling k² of under 0.1%, however the plate is cut. A shear thickness vibration's k² is up to 0.2%, with the normal along the lattice's [110].", "In a film that its substrate holds in the plane, the transverse coefficient e₃₁,f, which is the charge on its faces for a stretch in the plane, is up to 0.09 C/m² in size, with the film's normal along a. The harvesting figure e₃₁,f²/ε is up to 0.1 GPa, with the normal along a, where the film's relative permittivity is 14.8.", "In size, the largest longitudinal d is 1.1 pC/N, along (x, y, z) = (0.58, 0.58, 0.58). The largest voltage coefficient g of a plate with electrodes on its faces, which is d over the free crystal's permittivity, both along its normal, is 8.5 mV m/N, along (x, y, z) = (0.58, 0.58, 0.57). The largest shear coefficient of any cut is 2.5 pC/N in size, with the field along a, and the shear in the plane normal to the field. The crystal isn't polar, so an equal pressure on all sides gives no polarisation.", "No total e here reaches 0.1 C/m², and two programs' values can differ by 0.02 C/m², so e and the figures that follow from it are rough.", "The remaining notes are on the crystal's structure and ground state.", "Learned potentials relaxed some other structures of this formula and put them higher, and DFT didn't calculate them, so one may still be lower."]}, "run_times": {"this_property": ["r²SCAN DFPT Γ-point phonons, permittivity and Born charges with their ground state (8 atoms, 200 k-points, 800-point k-mesh for the field's response in a reduced basis): 6.5 min on 16 vCPUs (AMD EPYC).", "r²SCAN DFPT permittivity and Born charges with their ground state (8 atoms, 800 k-points, 1,920-point k-mesh for the field's response in a reduced basis): 8.4 min on 32 vCPUs (AMD EPYC).", "r²SCAN single point with Berry-phase polarisation, 3 runs (8 atoms, 8×8×8 k-mesh): 74 s to 2.5 min each on 4 vCPUs, summing to 6.2 min.", "r²SCAN single point with Berry-phase polarisation, 2 runs (8 atoms, 8×8×8 k-mesh): 41 to 71 s each on 16 vCPUs (AMD EPYC).", "Together these used 7.1 vCPU-hours."]}}